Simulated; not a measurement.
{"formula": "C10H14FN5O5", "space_group": "P2_1", "property": "effective masses", "method": {"name": "r²SCAN+rVV10 without spin–orbit coupling or phonons, as the bare bands' conductivity masses, averaged over each edge's carriers at 300 K", "program": "The DFT code and BoltzTraP2 26.3.1"}, "notes": ["A carrier's mass is the harmonic mean over directions.", "The distance to the next band is the least at one k-point, among the states within 0.1 eV of the edge.", "A density-of-states mass gives the effective density of states at 300 K, and can lie under the conductivity mass where a band isn't parabolic.", "Values are capped at 50 mₑ. A heavier mass is only rough, and the interpolation's noise can make it far too light.", "Coordinates of k are in the reciprocal axes of the conventional cell.", "The remaining notes are on the crystal's structure and ground state.", "In a crystal of molecules, the gap in r²SCAN+rVV10 was typically 35 to 45% narrower than by G₀W₀ in our tests."], "values": {"electron_mass_mₑ": 15, "electron_masses_by_direction_mₑ": {"along a": 8.2, "along b": 12, "normal to the ab plane": "over 50"}, "electron_density_of_states_mass_mₑ": 12, "effective_density_of_conduction_states_at_300_K_per_cm3": 1.1e+21, "conduction_bottom_at": "zone-boundary point k = (0.5, 0, −0.5)", "distance_to_the_next_conduction_band_eV": 0.0, "hole_mass_mₑ": 8.8, "hole_masses_by_direction_mₑ": {"along b": 3.9, "along a": 12, "normal to the ab plane": "over 50"}, "hole_density_of_states_mass_mₑ": 6.4, "effective_density_of_valence_states_at_300_K_per_cm3": 4.1e+20, "valence_top_at": "zone-boundary point k = (0.5, 0, −0.5)", "distance_to_the_next_valence_band_eV": 0.09}, "structure": {"cell": {"a": 7.336, "b": 6.205, "c": 13.706, "beta": 103.7}, "sites": [["C", "2a", 0.0403, 0, 0.4096], ["C", "2a", 0.0672, 0.4715, 0.0775], ["C", "2a", 0.0667, 0.8592, 0.3221], ["C", "2a", 0.0873, 0.0298, 0.2452], ["C", "2a", 0.1271, 0.9679, 0.0738], ["C", "2a", 0.1617, 0.1973, 0.4026], ["C", "2a", 0.2497, 0.958, 0.927], ["C", "2a", 0.3569, 0.1934, 0.4717], ["C", "2a", 0.3911, 0.958, 0.1957], ["C", "2a", 0.4429, 0.9481, 0.1078], ["H", "2a", 0.0514, 0.5793, 0.7987], ["H", "2a", 0.0469, 0.2448, 0.7057], ["H", "2a", 0.0883, 0.9139, 0.481], ["H", "2a", 0.0883, 0.3439, 0.4164], ["H", "2a", 0.2257, 0.4433, 0.5918], ["H", "2a", 0.2597, 0.4498, 0.2093], ["H", "2a", 0.2732, 0.7972, 0.6647], ["H", "2a", 0.3544, 0.4665, 0.104], ["H", "2a", 0.3536, 0.9379, 0.7606], ["H", "2a", 0.3519, 0.1185, 0.6144], ["H", "2a", 0.4213, 0.0355, 0.4686], ["H", "2a", 0.4416, 0.3115, 0.443], ["H", "2a", 0.4215, 0.4364, 0.9092], ["H", "2a", 0.4731, 0.9583, 0.2719], ["O", "2a", 0.1484, 0.5666, 0.606], ["O", "2a", 0.1836, 0.2035, 0.3017], ["O", "2a", 0.3517, 0.2486, 0.5713], ["O", "2a", 0.3524, 0.9214, 0.689], ["O", "2a", 0.3898, 0.9519, 0.8911], ["N", "2a", 0.0488, 0.4758, 0.9765], ["N", "2a", 0.0729, 0.968, 0.8741], ["N", "2a", 0.1956, 0.9693, 0.1746], ["N", "2a", 0.2415, 0.4714, 0.1345], ["N", "2a", 0.2784, 0.954, 0.0323], ["F", "2a", 0.2337, 0.7434, 0.352]], "relaxed_in": "r²SCAN+rVV10", "starting_structure": "a measured one from the Crystallography Open Database"}, "ground_state": {"method": "r²SCAN+rVV10", "program": "dft", "energy_above_hull_meV_per_atom": 219, "magnetic_order": "none"}, "notes_on_the_results": {"notes": ["Electrons, whose edge lies at the zone-boundary point k = (0.5, 0, −0.5): 8.20 mₑ along a, 12.2 along b and 380 normal to the ab plane, with a harmonic mean of 14.5. Their density-of-states mass, with all bands and valleys, is 12.1 mₑ. At the edge's own wavevector, the next band lies 0.14 eV higher. Among the states within 0.1 eV of the edge, that vertical distance falls to zero.", "Holes, whose edge lies at the zone-boundary point k = (0.5, 0, −0.5): 3.86 mₑ along b, 12.4 along a and 490 normal to the ab plane, with a harmonic mean of 8.78. Their density-of-states mass, with all bands and valleys, is 6.44 mₑ. At the edge's own wavevector, the next band lies 0.19 eV lower. Among the states within 0.1 eV of the edge, that vertical distance falls to about 0.09 eV."], "on_the_method": {"known_error": "We have no test on crystals of molecules or on bands as narrow as its electrons' and holes', whose masses depend strongly on the functional, and whose real carriers often hop as small polarons."}}, "run_times": {"this_property": ["r²SCAN+rVV10 single point with band energies, 6 runs (70 atoms, 18 k-points): from 16 s (bands at 1 k-point) to 2.5 min (bands at 320 k-points) on 16 vCPUs, summing to 10 min.", "BoltzTraP2, band interpolation and Boltzmann transport (70 atoms, 6 bands, 375 irreducible k-points): 4 s on 4 vCPUs (AMD EPYC).", "Together these used 2.7 vCPU-hours."]}}